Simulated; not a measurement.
{"formula": "Ba2MnPd3Sb4", "space_group": "P-4m2", "property": "surface energy and work function", "of": {"face": "(1 0 0)", "terminations": ["BaPd2Sb2, with BaMnPdSb2 at 2.36 Å beneath it as cut", "BaMnPdSb2, with BaPd2Sb2 at 2.36 Å beneath it as cut"]}, "method": {"name": "r²SCAN+rVV10 on a slab", "program": "dft", "known_error": "In our r²SCAN tests on four faces of Fe and Ni, work functions were 0.25 to 1.0 eV too low, and Fe's mean surface energy matched measurement; other magnets' are untested."}, "notes": ["The slab was started in the crystal's magnetic order, and no other was tried at the face.", "The surface stress is rough: in our test on one face of a metal, it went from 0.8 to 1.9 N/m with the mesh and the thickness.", "The moments are sizes, for each element's outermost atoms, however deep those lie. Each is within a sphere whose radius is about 0.4 of its atom's shortest bond, so a change in that bond at the face changes the value by that alone.", "The cut breaks 11.5 Ba–Sb (3.58 to 3.63 Å), 9.6 Ba–Pd (3.62 to 3.63 Å), 5.8 Pd–Sb (2.71 to 2.76 Å), 1.9 Ba–Mn (3.63 Å) and 1.9 Mn–Sb (2.76 Å) bonds per nm², besides 3.8 Mn–Pd (3.33 Å) contacts, for the two new faces together.", "The slab's two sides differ, so its energy and stress are their means, and any pair of numbers is in the order of the terminations.", "The slab is bare and stoichiometric. A learned potential (PET-OMat) chose its cut and starting positions, from which r²SCAN+rVV10 relaxed it, with its middle held. A reconstruction may have been missed, and no other thickness was tried.", "The values leave out spin–orbit coupling.", "The remaining notes are on the crystal's structure and ground state.", "r²SCAN+rVV10 can give a metal moments that are too large, or that the real one lacks, and can choose the wrong order."], "caution": "The crystal's structure or ground state is in some doubt; see the notes after the results.", "values": {"mean_surface_energy_J_per_m2": 0.9, "work_function_eV": [3.86, 3.8], "mean_tensile_surface_stress_averaged_over_directions_N_per_m": 1.2, "outer_atoms_move_out_from_slab_middle_A": [{"Ba": 0.0, "Pd": {"least": -0.5, "greatest": -0.09}, "Sb": {"least": 0.05, "greatest": 0.17}}, {"Ba": -0.05, "Mn": -0.39, "Pd": -0.07, "Sb": {"least": 0.03, "greatest": 0.18}}], "moment_within_spheres_of_topmost_atoms_μB": [{"Mn": 4.11}, {"Mn": 4.15}], "their_moment_within_spheres_in_the_crystal_μB": [{"Mn": 4.13}, {"Mn": 4.13}]}, "structure": {"cell": {"a": 4.713, "c": 11.041}, "sites": [["Ba", "2g", 0, 0.5, 0.2501], ["Mn", "1a", 0, 0, 0], ["Pd", "1b", 0.5, 0.5, 0], ["Pd", "2g", 0, 0.5, 0.6214], ["Sb", "1c", 0.5, 0.5, 0.5], ["Sb", "1d", 0, 0, 0.5], ["Sb", "2g", 0, 0.5, 0.8694]], "relaxed_in": "r²SCAN+rVV10", "starting_structure": "a calculated one from the Alexandria database", "slab": {"atoms": 60, "thickness_A": 14.1, "surface_cell": {"a": 4.71, "b": 22.08, "gamma": 90.0}}}, "ground_state": {"method": "r²SCAN+rVV10", "program": "dft", "energy_above_hull_meV_per_atom": 0, "magnetic_order": "antiferromagnetic", "kind_of_order_is_decided_in_this_method": false}, "notes_on_the_results": {"notes": ["The remaining notes are on the crystal's structure and ground state.", "The magnetic order is undecided, since the lowest states are too close to rank with confidence."]}, "run_times": {"this_property": ["The learned potential PET-OMat, first guess at the structure, which DFT may not use (20 atoms): 9 s on 4 vCPUs (AMD EPYC).", "The learned potential PET-OMat, screening and relaxations of candidate slabs, 3 runs (at most 96 atoms): from 40 s (1 face) to 2.3 min (9 faces) on 16 vCPUs (AMD EPYC), summing to 4.3 min.", "r²SCAN+rVV10 relaxation in a fixed cell (80 atoms, 12 k-points, spin-polarised, cell with vacuum, 6 steps): 3.8 min on 32 vCPUs (AMD EPYC).", "r²SCAN+rVV10 relaxation in a fixed cell, 3 runs (spin-polarised, cell with vacuum): from 55 s (20 atoms, 64 k-points, 4 steps) to 3.0 min (60 atoms, 16 k-points, 5 steps) on 16 vCPUs (AMD EPYC), summing to 5.6 min.", "r²SCAN+rVV10 single point, 8 runs (spin-polarised): from 44 s (20 atoms, 432 k-points) to 15 min (80 atoms, 27 k-points, cell with vacuum) on 16 vCPUs, summing to 48 min.", "Together these used 17 vCPU-hours.", "These runs were for 4 cuts of its faces together."]}}